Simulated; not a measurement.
{"formula": "Zr3CoGe3", "space_group": "C2/m", "property": "Bader charges", "method": {"name": "r²SCAN, with Bader's analysis of the density", "program": "our DFT code", "known_error": "In our tests on over 100 crystals, our DFT code's and VASP's mean charges of an element differed by 0.01 e in the median, and by about 0.3 e at most, in perchlorates, where our DFT code's match a calculation with all the electrons."}, "notes": ["Sites are numbered by element in the order of the structure's list, and are given only where an element's atoms differ by 0.05 e or more.", "A Bader charge is not an oxidation state: in a salt it's usually smaller, and in an alloy it also counts how the atoms share the space.", "Our own script averages the atoms' charges, and gives any maximum of the density on a bond between two like atoms of a non-metal or metalloid to those atoms.", "Electrons between the atoms, as in an electride, count as an atom's unless the density has a maximum there.", "The remaining notes are on the crystal's structure and ground state.", "r²SCAN puts the magnetic metals Cr, Fe and Co too low in energy beside many of their compounds, so one that has been made can seem unstable, most of all where that element is among its competing phases."], "caution": "The crystal's structure or ground state is in some doubt; see the notes after the results.", "values": {"mean_charges_e": {"Zr": 1.43, "Co": -0.78, "Ge": -1.17}, "charges_of_unlike_sites_e": {"Zr1": 1.5, "Zr2": 1.36, "Zr3": 1.43, "Ge1": -0.76, "Ge2": -1.37, "Ge3": -1.39}, "mean_basin_volumes_Å3": {"Zr": 15.1, "Co": 14.8, "Ge": 20.6}}, "structure": {"cell": {"a": 9.952, "b": 3.904, "c": 13.327, "beta": 109.66}, "sites": [["Zr", "4i", 0.0191, 0, 0.3815], ["Zr", "4i", 0.1043, 0, 0.9219], ["Zr", "4i", 0.2394, 0, 0.2331], ["Co", "4i", 0.2623, 0, 0.6171], ["Ge", "4i", 0.3514, 0, 0.4614], ["Ge", "4i", 0.3782, 0, 0.9241], ["Ge", "4i", 0.4799, 0, 0.7638]], "relaxed_in": "r²SCAN", "starting_structure": "a guess, made by putting other elements into a known structure and scaling its cell"}, "ground_state": {"method": "r²SCAN", "program": "our DFT code", "energy_above_hull_meV_per_atom": 9, "magnetic_order": "antiferromagnetic"}, "notes_on_the_results": {"notes": ["The remaining notes are on the crystal's structure and ground state.", "DFT often gives a metal weak moments that the real one lacks, so this one's may not be real."]}, "run_times": {"this_property": ["Our DFT code, r²SCAN single point with Bader charges (28 atoms, 216 k-points, spin-polarised): 3.6 min on 16 vCPUs (AMD EPYC)."]}}